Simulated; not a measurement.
{"formula": "ZrMo2O8", "space_group": "C2/c", "property": "quasiparticle band gap", "method": {"name": "G₀W₀ from r²SCAN, without phonons or spin–orbit coupling, but for the values that name the coupling", "program": "dft", "known_error": "In our tests on 47 oxides of early transition metals, G₀W₀ from r²SCAN was nearly always too wide: by 0.3 eV on average against ten band gaps, and by 1.2 against 37 edges of absorption. With Ti, V or Cr that is probably partly because our basis is incomplete."}, "notes": ["For the gap with spin–orbit coupling, each band edge is moved as the coupling moves it in r²SCAN.", "Excitons absorb light below this gap: by some tens of meV in a covalent semiconductor, by up to several tenths of an eV in an oxide, and by 1 to 4 eV where molecular ions or separate groups, such as NO₂⁻ or VO₄³⁻, hold them.", "The DFT code gives the quasiparticle levels, and our own scripts extrapolate them in plane waves and k-points and interpolate them onto a denser mesh of k-points.", "Coordinates of k are in the reciprocal axes of the conventional cell."], "structure": {"cell": {"a": 11.479, "b": 7.92, "c": 7.48, "beta": 122.27}, "sites": [["Zr", "4e", 0, 0.0198, 0.25], ["Mo", "8f", 0.2171, 0.2782, 0.7584], ["O", "8f", 0.0938, 0.1135, 0.5805], ["O", "8f", 0.1323, 0.4619, 0.6656], ["O", "8f", 0.1465, 0.2035, 0.2871], ["O", "8f", 0.1537, 0.1645, 0.9384]], "relaxed_in": "r²SCAN", "starting_structure": "a measured one from the Crystallography Open Database"}, "values": {"band_gap_eV": 4.77, "gap_type": "indirect", "valence_top_at": "zone-boundary point k = (1, 0, 0)", "conduction_bottom_at": "Γ", "least_direct_gap_eV": 4.88, "least_direct_gap_at": "Γ", "numerical_error_eV": 0.06, "quasiparticle_weight_at_valence_top": 0.75, "quasiparticle_weight_at_conduction_bottom": 0.78, "gap_between_the_same_states_in_r²SCAN_eV": 3.32, "gap_between_the_same_states_with_bare_exchange_eV": 13.4, "band_gap_with_spin_orbit_eV": 4.76, "least_direct_gap_with_spin_orbit_eV": 4.88}, "ground_state": {"method": "r²SCAN", "program": "dft", "energy_above_hull_meV_per_atom": 0, "band_gap_eV": 3.32, "magnetic_order": "none"}, "notes_on_the_results": {"notes": ["On 27 k-points, with the screening and the empty bands cut off at 100 eV, G₀W₀'s gap is an unconverged 4.61 eV. Extrapolating the mesh, from 8 and 27 points, changes that by −0.01 eV. Extrapolating the basis, by runs with harder PAW files and cutoffs of up to 260 eV on a coarser mesh, and by a remainder that is fitted to higher cutoffs in small cells, changes it by +0.16 eV. The numerical error is about ±0.06 eV, mostly from the basis.", "Spin–orbit coupling changes r²SCAN's gap by under 0.02 eV."]}, "run_times": {"this_property": ["G₀W₀@r²SCAN quasiparticle energies with their ground state, 4 runs (22 atoms): from 14 s (2 k-points, 741 bands, 100 eV screening cutoff) to 51 s (2 k-points, 1,472 bands, 165 eV screening cutoff) on 4 vCPUs (AMD EPYC), summing to 2.4 min.", "G₀W₀@r²SCAN quasiparticle energies with their ground state, 2 runs (22 atoms): 29 s (3×3×3 k-mesh, 741 bands, 100 eV screening cutoff) and 40 s (2 k-points, 2,825 bands, 260 eV screening cutoff) on 16 vCPUs (AMD EPYC).", "r²SCAN single point with band energies (22 atoms, 36 k-points, bands at 9 k-points): 14 s on 4 vCPUs (Intel Xeon 6975P-C).", "r²SCAN+SOC single point with band energies (22 atoms, 36 k-points, with a search for the band edges over many further k-points): 3 s on one H100 GPU.", "Together these used 29 vCPU-minutes and 3 s of an H100."]}}